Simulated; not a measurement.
{"title": "On ScF₃(100) at its fivefold site, SiHCl(CH₃)₂ hands one Cl to one Sc atom, and leaves with one of the surface's halogen atoms", "sort": "barrier of a ligand exchange", "process": "A model of a step in thermal atomic layer etching. Materials and reagents are varied systematically, so this pair needn't be a known or workable etch.", "equation": "F* + SiHCl(CH₃)₂ → Cl* + SiHF(CH₃)₂", "notation": "A star marks what is bound to the surface. Each gas is the one written molecule, though some would condense or form dimers, as those of Al and Ga do strongly.", "surface": "ScF₃(100) at its fivefold site. The reacting atom is one of the top Sc atoms, chosen for its low coordination. It starts with 5 F as neighbours, of which no F is terminal. Only paths that hand the ligand to that atom were searched.", "series": [{"series": "On fluorides and fluorinated surfaces, SiHCl(CH₃)₂ hands one Cl to a metal atom, and leaves with one of the surface's halogen atoms", "what_changes": "the surface", "here": "ScF₃(100) at its fivefold site"}, {"series": "On ScF₃(100) at its fivefold site, a reagent hands one Cl to one Sc atom, and leaves with one of the surface's halogen atoms", "what_changes": "the reagent", "here": "SiHCl(CH₃)₂"}, {"series": "On ScF₃(100) at its fivefold site, a compound of Si hands one Cl to one Sc atom, and leaves with one of the surface's halogen atoms", "what_changes": "the ligands that stay", "here": "SiHCl(CH₃)₂"}], "method": {"slab": "The slab was cut from the crystal, at r²SCAN+rVV10's lattice, as a stoichiometric and nonpolar one whose ending the learned potential PET-MAD chose. Both its sides were relaxed in r²SCAN+rVV10 before its lowest atoms were held. For this record DFT relaxed all but the 35 held atoms of the slab's 120 (Sc₃₀F₉₀), in a periodic cell of 12.72 by 12.72 Å at 90° (1.62 nm²) that is 30 Å high.", "dft": "Plane-wave PAW DFT, with a cutoff of 570 eV (around which the plane waves fade out), the Γ point alone, Gaussian smearing of 0.02 eV and a dipole correction. Each gas is one molecule in a box, at the same cutoff. Structures were converged on r²SCAN+rVV10's own forces, to 0.03 eV/Å unless a doubt says otherwise, by our optimiser, in which a learned potential only chooses the next point. Each energy is then a single point with a search for lower electronic states, magnetic ones included. The values in HSE06-D3(BJ), rev-vdW-DF2, RPBE and ωB97M-V are such single points on r²SCAN+rVV10's structures, and not those methods' own minima or saddles. RPBE has no dispersion term, so can put a state that dispersion binds, as it does a large adsorbed molecule, far too high.", "search": "Paths were searched with the potential PET-MAD (PET-MAD-S 1.6, learned from r²SCAN without spin), with D3(BJ) added. From 16 choices of reacting atoms it relaxed 355 poses with the bonds half made, tried to climb from 67 of them to saddles, and drove the bonds from 30 other starts, and found 50 paths, repeats included. The choices were of these sorts: Si goes to a bridging F of the same Sc atom; Si goes to a terminal F that isn't bonded to that Sc atom. 5 of the lowest paths were then tried in the DFT run that gave the path that was first chosen. Each saddle has a negative curvature in DFT, and was followed down on both sides. A lower path, or another reaction altogether, may exist. Any barrier between the gas and the path's start wasn't searched for in DFT. Where a path's products lie above its saddle, it was ranked mostly by their energy in the potential. The potential also searched for deeper bound states, from about 30 starts in which the ligand had already passed.", "zero_point_terms": "They are harmonic, from the vibrations of 19 atoms at and around the reacting bonds, with all the others held.", "warnings": "The optimiser's points go through the program's interface for dynamics, which can warn of a trajectory's energy whenever the search jumps to an unrelated structure. A real change of electronic state at a given structure shows against its single point, and is then listed as a doubt."}, "known_errors": ["This sort missed our check against the temperatures at which chlorosilanes begin to exchange Cl for F on fluoride powders, which tests only an order. Over 14 cases, the path's highest point over the free reagent in r²SCAN+rVV10 put 16 of 22 like pairs (73%) in the measured order, where the mark was 75% and chance gives 50%. No other reagent or sort of surface was tested. Si(CH₃)₄, which doesn't react, lay above SiCl₄ on 5 of the 5 fluorides that have both values, where the mark was 5 of 6. No single step's measured barrier was found.", "A search with twice the effort and another seed led DFT to a highest saddle or a product over 0.1 eV lower in 8 of 28 repeated cases (by up to 1.19 eV), and to another sort of outcome in 3. On bare oxides alone, it found a lower one in 4 of 7. A finer k-mesh changed 14 cases' energies by 0.003 eV on average (0.4% of their mean size), and by at most 0.01.", "Molecules and crystals passed our check of the changes between like cases, against measured or tabulated enthalpies, which include the vibrations that these energies lack. r²SCAN+rVV10's mean errors, with their shares of the enthalpies' mean size, were 0.17 eV (5%) for 19 sublimations of halides, 0.10 eV (9%) for 13 gaseous dimers and adducts, 0.31 eV (33%) for 9 gas reactions that each exchange two to four F for Cl (half of it from InF₃ alone) and 0.33 eV (35%) for 4 reactions that form gaseous acetylacetonates. In the first two groups its values mostly lie above the enthalpies. On r²SCAN+rVV10's structures the four shares were 4, 8, 50 and 52% in HSE06-D3(BJ); 11, 10, 39 and 46% in rev-vdW-DF2; 43, 42, 41 and 53% in RPBE; 4, 5, 35 and 24% in ωB97M-V.", "Energies are electronic ones, extrapolated to no smearing, with no zero-point, thermal or entropy terms and no spin–orbit coupling. They hold for this slab and coverage, and the slab's size wasn't varied for this case."], "reacting_bonds": {"site_and_mechanism": "Si goes to a terminal F that isn't bonded to that Sc atom", "bonds_to_form": ["Cl123–Sc23", "Si121–F112"], "bonds_to_break": ["Si121–Cl123"]}, "outcome": "One saddle was found on the path. This path's largest rise is from the path's end to the products apart. Off this path, a larger rise is the leaving molecule's desorption (with any later settling of the surface), after the exchange, from the most strongly bound state that a separate search found. ", "values": [{"quantity": "barrier", "definition": "The energy of the saddle less that of the adsorbed complex. The path itself starts 0.07 eV above the latter, and no barrier between those two was calculated.", "eV": {"r²SCAN+rVV10": 0.37, "HSE06-D3(BJ)": 0.41, "rev-vdW-DF2": 0.45, "RPBE": 0.63, "ωB97M-V": 0.32}, "agreement": "The slab's 4 methods with dispersion span 0.13 eV, or 35% of r²SCAN+rVV10's value.", "zero_point_term_to_add_eV": {"r²SCAN+rVV10": 0.02}}, {"quantity": "saddle's energy from the gas", "definition": "The energy of the saddle less that of the reactants apart. It's negative where the saddle lies below the gas's level.", "eV": {"r²SCAN+rVV10": -0.66, "HSE06-D3(BJ)": -0.61, "rev-vdW-DF2": -0.4, "RPBE": 0.65, "ωB97M-V": -0.71}, "agreement": "The slab's 4 methods with dispersion agree on the sign, and span 0.31 eV, or 47% of r²SCAN+rVV10's value. RPBE, without dispersion, has the opposite sign to r²SCAN+rVV10.", "zero_point_term_to_add_eV": {"r²SCAN+rVV10": 0.06}}, {"quantity": "reverse barrier", "definition": "The energy of the saddle less that of the path's end.", "eV": {"r²SCAN+rVV10": 0.42, "HSE06-D3(BJ)": 0.42, "rev-vdW-DF2": 0.41, "RPBE": 0.55, "ωB97M-V": 0.39}, "agreement": "The slab's 4 methods with dispersion span 0.03 eV, or 7% of r²SCAN+rVV10's value.", "zero_point_term_to_add_eV": {"r²SCAN+rVV10": 0.01}}, {"quantity": "largest rise", "definition": "Each method's own largest rise from one state to a later one, between the reactants and the products, among the path's states that it calculated. In r²SCAN+rVV10 it's from the path's end to the products apart.", "eV": {"r²SCAN+rVV10": 0.74, "HSE06-D3(BJ)": 0.78, "rev-vdW-DF2": 0.61, "RPBE": 0.65, "ωB97M-V": 0.71}, "agreement": "The slab's 4 methods with dispersion span 0.17 eV, or 23% of r²SCAN+rVV10's value.", "zero_point_term_to_add_eV": {"r²SCAN+rVV10": -0.04}}, {"quantity": "adsorption energy", "definition": "The energy of the adsorbed complex less that of the reactants apart. It's negative where the gas binds, before it reacts. Only places near the reacting sites were searched.", "eV": {"r²SCAN+rVV10": -1.03, "HSE06-D3(BJ)": -1.02, "rev-vdW-DF2": -0.84, "RPBE": 0.01, "ωB97M-V": -1.03}, "agreement": "The slab's 4 methods with dispersion agree on the sign, and span 0.19 eV, or 18% of r²SCAN+rVV10's value.", "zero_point_term_to_add_eV": {"r²SCAN+rVV10": 0.04}}, {"quantity": "reaction energy", "definition": "The energy of the products apart less that of the reactants apart. It's negative where the step releases energy. The surface after was relaxed from this path's end, and may not be in its lowest form.", "eV": {"r²SCAN+rVV10": -0.35, "HSE06-D3(BJ)": -0.26, "rev-vdW-DF2": -0.23, "RPBE": -0.01, "ωB97M-V": -0.39}, "agreement": "The slab's 4 methods with dispersion agree on the sign, and span 0.16 eV, or 46% of r²SCAN+rVV10's value.", "zero_point_term_to_add_eV": {"r²SCAN+rVV10": 0.01}}, {"quantity": "reaction energy before anything leaves", "definition": "The energy of the path's end less that of the reactants apart.", "eV": {"r²SCAN+rVV10": -1.09, "HSE06-D3(BJ)": -1.03, "rev-vdW-DF2": -0.81, "RPBE": 0.1, "ωB97M-V": -1.11}, "agreement": "The slab's 4 methods with dispersion agree on the sign, and span 0.30 eV, or 28% of r²SCAN+rVV10's value. RPBE, without dispersion, has the opposite sign to r²SCAN+rVV10.", "zero_point_term_to_add_eV": {"r²SCAN+rVV10": 0.05}}, {"quantity": "desorption energy of what leaves", "definition": "The energy of the products apart less that of the path's end. It includes the surface's relaxation afterwards, and no barrier to it was searched for.", "eV": {"r²SCAN+rVV10": 0.74, "HSE06-D3(BJ)": 0.78, "rev-vdW-DF2": 0.58, "RPBE": -0.11, "ωB97M-V": 0.71}, "agreement": "The slab's 4 methods with dispersion agree on the sign, and span 0.20 eV, or 27% of r²SCAN+rVV10's value. RPBE, without dispersion, has the opposite sign to r²SCAN+rVV10.", "zero_point_term_to_add_eV": {"r²SCAN+rVV10": -0.04}}, {"quantity": "energy of the deepest bound state that a separate search found", "definition": "From the reactants apart. The potential proposed it, and DFT relaxed it. The way into it wasn't calculated. In it the exchange is done, and the molecule that is to leave is still adsorbed. It has the bonds Sc23–Cl123 2.68, Sc24–Cl123 2.52, Sc29–F112 2.12, F112–Si121 1.68, Si121–H122 1.48, Si121–C124 1.84 and Si121–C128 1.84 Å.", "eV": {"r²SCAN+rVV10": -1.6, "HSE06-D3(BJ)": -1.53, "rev-vdW-DF2": -1.32, "RPBE": -0.49, "ωB97M-V": -1.67}, "agreement": "The slab's 4 methods with dispersion agree on the sign, and span 0.35 eV, or 22% of r²SCAN+rVV10's value. RPBE, without dispersion, has the same sign as r²SCAN+rVV10."}, {"quantity": "rise from that state", "definition": "The energy of the leaving gas and the surface after the step, less that state's. It is the leaving molecule's desorption (with any later settling of the surface), after the exchange, from the most strongly bound state that a separate search found. It matters only if the molecule reaches that state. The other values count from the path's own states.", "eV": {"r²SCAN+rVV10": 1.25, "HSE06-D3(BJ)": 1.28, "rev-vdW-DF2": 1.09, "RPBE": 0.48, "ωB97M-V": 1.28}, "agreement": "The slab's 4 methods with dispersion span 0.19 eV, or 15% of r²SCAN+rVV10's value."}], "rate_constants": {"about": "log₁₀ of rates in s⁻¹ over one saddle at one site, by harmonic transition-state theory. Each takes its method's energies, and r²SCAN+rVV10's quantum vibrations of the atoms that the zero-point terms cover, with those under 50 cm⁻¹ raised to that. The spread is that of the methods with dispersion. It isn't the whole error, since tunnelling, other paths, anharmonic motion and the other atoms' entropy are left out. None is given where a barrier is too low for the theory, or from a molecule that the method binds by under 3kT. They haven't been checked against measurements, and aren't rates of growth or etching.", "tables": [{"of": "From the gas over the saddle. It's for a free site and an ideal gas at 1 Torr, and holds while adsorbed molecules mostly desorb again. None is given where they would mostly fill the site. The products lie above this saddle, so the whole step can be far slower.", "rates": [{"celsius": 150, "log10_per_second": {"r²SCAN+rVV10": null, "HSE06-D3(BJ)": null, "rev-vdW-DF2": 3.2, "RPBE": -9.2, "ωB97M-V": null}}, {"celsius": 250, "log10_per_second": {"r²SCAN+rVV10": null, "HSE06-D3(BJ)": 4.6, "rev-vdW-DF2": 2.6, "RPBE": -7.5, "ωB97M-V": null}}, {"celsius": 350, "log10_per_second": {"r²SCAN+rVV10": 4.3, "HSE06-D3(BJ)": 3.9, "rev-vdW-DF2": 2.1, "RPBE": -6.3, "ωB97M-V": null}}]}, {"of": "From the adsorbed complex over the saddle. The molecule can desorb instead, so this doesn't rank gases by how readily they react. The products lie above this saddle, so the whole step can be far slower.", "rates": [{"celsius": 150, "log10_per_second": {"r²SCAN+rVV10": 7.6, "HSE06-D3(BJ)": 7.1, "rev-vdW-DF2": 6.7, "RPBE": null, "ωB97M-V": 8.2}, "spread_in_decades": 1.5}, {"celsius": 250, "log10_per_second": {"r²SCAN+rVV10": 8.5, "HSE06-D3(BJ)": 8.1, "rev-vdW-DF2": 7.7, "RPBE": null, "ωB97M-V": 8.9}, "spread_in_decades": 1.2}, {"celsius": 350, "log10_per_second": {"r²SCAN+rVV10": 9.1, "HSE06-D3(BJ)": 8.7, "rev-vdW-DF2": 8.4, "RPBE": null, "ωB97M-V": 9.4}, "spread_in_decades": 1.0}]}, {"of": "Backwards from the path's end over the saddle. The molecule can desorb instead, so this doesn't rank gases by how readily they react.", "rates": [{"celsius": 150, "log10_per_second": {"r²SCAN+rVV10": 6.9, "HSE06-D3(BJ)": 6.9, "rev-vdW-DF2": 7.0, "RPBE": null, "ωB97M-V": 7.3}, "spread_in_decades": 0.4}, {"celsius": 250, "log10_per_second": {"r²SCAN+rVV10": 7.9, "HSE06-D3(BJ)": 7.9, "rev-vdW-DF2": 8.0, "RPBE": null, "ωB97M-V": 8.2}, "spread_in_decades": 0.3}, {"celsius": 350, "log10_per_second": {"r²SCAN+rVV10": 8.6, "HSE06-D3(BJ)": 8.6, "rev-vdW-DF2": 8.7, "RPBE": null, "ωB97M-V": 8.8}, "spread_in_decades": 0.2}]}]}, "states": {"about": "All of these are r²SCAN+rVV10's, unless a key names another method. An atom's number is its place in the cell, and a bonded neighbour is any atom within about 1.3 times the sum of the covalent radii, which at a saddle can be a mere contact. Energies count from the surface before the step, with any arriving gas far away. An imaginary wavenumber is from DFT's curvature along a direction that the optimiser's model gave, so its size is a lower limit. A slab's gap and edges are those of the whole thin slab at its k-points, surface states and underside included, so they aren't the material's own. Where a molecule has no bound empty level, its LUMO is a state of its box. The dipole is the whole cell's, and is positive where its positive end is on top.", "in_order": [{"state": "the surface before the step", "is": "a minimum", "bonded_neighbours_Å": {"Sc23": "F70 1.92, F97 1.98, F98 1.99, F99 1.99, F92 1.99", "F112": "Sc24 1.83"}, "bader_charges_e": {"Sc23": 2.27, "F112": -0.69}, "gap_eV": {"r²SCAN+rVV10": 5.96, "HSE06-D3(BJ)": 7.66}, "band_edges_from_the_vacuum_eV": {"r²SCAN+rVV10": {"highest_filled": -10.08, "lowest_empty": -4.12}, "HSE06-D3(BJ)": {"highest_filled": -11.18, "lowest_empty": -3.52}}, "dipole_e_Å": 0.01}, {"state": "the arriving gas", "is": "a molecule of SiC₂H₇Cl", "lengths_Å": {"Si121–Cl123": 2.07}, "bonded_neighbours_Å": {"Si121": "H122 1.48, C124 1.86, C128 1.86, Cl123 2.07", "Cl123": "Si121 2.07"}, "bader_charges_e": {"Si121": 2.92, "Cl123": -0.8}, "homo_lumo_gap_eV": {"r²SCAN+rVV10": 7.35, "HSE06-D3(BJ)": 7.63}}, {"state": "the adsorbed complex", "is": "a minimum off the path, the lowest that was found with the gas whole, which may lie at another site", "energy_eV": -1.03, "lengths_Å": {"Si121–Cl123": 2.15, "Cl123–Sc23": 2.64, "Si121–Sc23": 3.97}, "bonded_neighbours_Å": {"Sc23": "F70 1.97, F97 2.00, F99 2.00, F92 2.01, F98 2.02, Cl123 2.64", "Si121": "H122 1.48, C124 1.85, C128 1.85, Cl123 2.15", "Cl123": "Si121 2.15, Sc23 2.64"}, "bader_charges_e": {"Sc23": 2.26, "Si121": 2.89, "Cl123": -0.76, "sum over the atoms from the gas": 0.09}, "gap_eV": {"r²SCAN+rVV10": 4.77, "HSE06-D3(BJ)": 6.03}, "dipole_e_Å": 0.56}, {"state": "the path's start", "is": "a minimum", "energy_eV": -0.96, "lengths_Å": {"Cl123–Sc23": 2.64, "Si121–F112": 3.27, "Si121–Cl123": 2.14}}, {"state": "the saddle", "is": "a saddle", "energy_eV": -0.66, "lengths_Å": {"Cl123–Sc23": 2.48, "Si121–F112": 1.85, "Si121–Cl123": 2.55}, "angles_deg": {"Si121–Cl123–Sc23": 92, "Cl123–Si121–F112": 150}, "imaginary_wavenumber_per_cm": 50, "bonded_neighbours_Å": {"Sc23": "F97 2.00, F98 2.01, F92 2.02, F70 2.03, F99 2.10, Cl123 2.48", "F112": "Si121 1.85, Sc24 2.05", "Si121": "H122 1.47, C124 1.85, C128 1.86, F112 1.85, Cl123 2.55", "Cl123": "Sc23 2.48, Si121 2.55"}, "bader_charges_e": {"Sc23": 2.25, "F112": -0.84, "Si121": 2.92, "Cl123": -0.69}, "gap_eV": {"r²SCAN+rVV10": 4.09, "HSE06-D3(BJ)": 5.35}, "dipole_e_Å": 0.49}, {"state": "the path's end", "is": "a minimum", "energy_eV": -1.09, "lengths_Å": {"Cl123–Sc23": 2.36, "Si121–F112": 1.68, "Si121–Cl123": 3.87}, "bonded_neighbours_Å": {"Sc23": "F98 2.03, F92 2.03, F97 2.04, F70 2.07, F99 2.12, Cl123 2.36", "F112": "Si121 1.68, Sc24 2.13", "Si121": "H122 1.47, F112 1.68, C124 1.84, C128 1.86", "Cl123": "Sc23 2.36"}, "bader_charges_e": {"Sc23": 2.23, "F112": -0.87, "Si121": 3.0, "Cl123": -0.7}, "gap_eV": {"r²SCAN+rVV10": 3.89, "HSE06-D3(BJ)": 5.14}, "dipole_e_Å": 0.69}, {"state": "the surface after the step", "is": "a minimum", "lengths_Å": {"Cl123–Sc23": 2.66}, "bonded_neighbours_Å": {"Sc23": "F70 1.98, F98 1.99, F92 2.00, F97 2.05, F99 2.08, Cl123 2.66", "Cl123": "Sc24 2.51, Sc23 2.66"}, "bader_charges_e": {"Sc23": 2.26, "Cl123": -0.7}, "gap_eV": {"r²SCAN+rVV10": 4.98, "HSE06-D3(BJ)": 6.32}, "band_edges_from_the_vacuum_eV": {"r²SCAN+rVV10": {"highest_filled": -8.9, "lowest_empty": -3.92}, "HSE06-D3(BJ)": {"highest_filled": -9.6, "lowest_empty": -3.29}}, "dipole_e_Å": 0.19, "other_bonds_since_the_reactants": "Sc24–Cl123 formed"}, {"state": "the leaving gas", "is": "a molecule of SiC₂H₇F", "lengths_Å": {"Si121–F112": 1.61}, "bonded_neighbours_Å": {"F112": "Si121 1.61", "Si121": "H122 1.49, F112 1.61, C124 1.85, C128 1.85"}, "bader_charges_e": {"F112": -0.88, "Si121": 3.03}, "homo_lumo_gap_eV": {"r²SCAN+rVV10": 7.66, "HSE06-D3(BJ)": 8.0}}]}, "structures": {"about": "Positions in Å of the reacting groups and the atoms that hold them, with the vacuum along +z. The minima and saddles are r²SCAN+rVV10's. The slab is periodic in its plane, so two bonded atoms may be printed a cell apart.", "the path's start": "Sc23 8.92 1.30 15.98; Sc24 7.63 -2.54 16.36; F70 8.84 1.20 14.02; F92 10.81 0.64 16.02; F97 9.56 3.19 15.92; F98 7.01 1.87 16.05; F99 8.32 -0.61 16.29; F112 7.48 -2.70 18.19; Si121 8.14 0.19 19.58; H122 7.00 -0.16 18.71; Cl123 9.02 1.86 18.56; C124 7.58 0.87 21.20; H125 6.85 1.66 21.05; H126 7.11 0.07 21.79; H127 8.42 1.26 21.78; C128 9.50 -1.06 19.67; H129 10.34 -0.66 20.23; H130 9.14 -1.97 20.14; H131 9.85 -1.32 18.67", "the saddle": "Sc23 8.91 1.30 16.07; Sc24 7.63 -2.57 16.22; F70 8.89 1.30 14.04; F92 10.82 0.64 16.03; F97 9.53 3.20 15.95; F98 6.97 1.80 15.98; F99 8.40 -0.74 15.96; F112 7.48 -2.41 18.26; Si121 7.99 -0.75 18.92; H122 7.07 -0.21 17.90; Cl123 8.89 1.60 18.53; C124 7.23 -0.65 20.60; H125 6.90 0.36 20.79; H126 6.37 -1.31 20.66; H127 7.94 -0.94 21.38; C128 9.77 -1.28 18.88; H129 10.38 -0.63 19.50; H130 9.83 -2.31 19.26; H131 10.20 -1.26 17.88", "the path's end": "Sc23 8.91 1.22 16.10; Sc24 7.62 -2.53 16.12; F70 8.85 1.42 14.04; F92 10.85 0.65 15.83; F97 9.54 3.15 16.28; F98 7.00 1.90 16.11; F99 8.20 -0.72 15.66; F112 7.99 -2.64 18.21; Si121 8.95 -3.20 19.48; H122 8.82 -2.13 20.49; Cl123 8.94 0.51 18.35; C124 8.21 -4.81 19.95; H125 8.68 -5.18 20.87; H126 7.14 -4.73 20.14; H127 8.40 -5.57 19.19; C128 10.68 -3.37 18.82; H129 11.38 -3.47 19.65; H130 10.73 -4.31 18.25; H131 10.98 -2.49 18.25", "the deeper bound state": "Sc23 8.81 1.06 15.91; Sc24 7.69 -2.39 16.07; Sc29 13.97 3.78 15.99; F70 8.89 1.55 13.99; F92 10.72 0.48 16.02; F97 9.47 2.97 16.31; F98 6.99 1.80 16.17; F99 8.20 -0.72 15.04; F112 13.93 3.68 18.11; Si121 13.42 3.91 19.70; H122 14.61 3.50 20.46; Cl123 8.26 -0.70 17.84; C124 11.98 2.79 19.93; H125 11.13 3.14 19.34; H126 12.22 1.76 19.65; H127 11.68 2.80 20.98; C128 13.05 5.71 19.83; H129 13.89 6.33 19.52; H130 12.18 5.95 19.22; H131 12.81 5.95 20.87"}, "run_times": ["search for a molecule's low forms with the learned potential OrbMol-v2, 2 runs (11 atoms): 16 s each on 8 vCPUs (AMD EPYC).", "search for the step's paths with the learned potential PET-MAD and D3(BJ), 2 runs (131 atoms): 4,746 to 7,038 s each on 16 vCPUs (AMD EPYC, Intel Xeon).", "r²SCAN+rVV10 relaxation, with the learned potential PET-MAD choosing the steps, 21 runs (120 to 131 atoms): 54 to 361 s each on 16 vCPUs (AMD EPYC, Intel Xeon, Intel Xeon 6975P-C).", "r²SCAN+rVV10 single point, with a search for lower electronic states, 27 runs (120 to 131 atoms): 87 to 445 s each on 16 vCPUs (AMD EPYC, AMD EPYC 9755, Intel Xeon, Intel Xeon 6975P-C).", "r²SCAN+rVV10 relaxation of a molecule in the DFT code, with the learned potential PET-MAD choosing the steps, 4 runs (11 atoms): 23 to 83 s each on 8 vCPUs (AMD EPYC, Intel Xeon).", "r²SCAN+rVV10 single point of a molecule in the DFT code, with a search for lower electronic states, 6 runs (11 atoms): 29 to 39 s each on 8 vCPUs (AMD EPYC, AMD EPYC 9755).", "r²SCAN+rVV10 search for saddles and their ends in the DFT code, with the learned potential PET-MAD choosing the steps, 2 runs (131 atoms): 2,045 to 10,547 s each on 16 vCPUs (AMD EPYC).", "search for the lowest product with the learned potential PET-MAD and D3(BJ) (131 atoms): 401 s on 16 vCPUs (AMD EPYC).", "rev-vdW-DF2 single point of a molecule in the DFT code, with a search for lower electronic states, 5 runs (11 atoms): 20 to 36 s each on 8 vCPUs (AMD EPYC).", "RPBE single point of a molecule in the DFT code, with a search for lower electronic states, 5 runs (11 atoms): 12 to 18 s each on 8 vCPUs (AMD EPYC).", "HSE06-D3(BJ) single point of a molecule in the DFT code, with a search for lower electronic states, 5 runs (11 atoms): 26 to 43 s each on 8 vCPUs (AMD EPYC).", "ωB97M-V single point of a molecule in the DFT code, with a search for lower electronic states, 3 runs (11 atoms): 77 to 93 s each on 8 vCPUs (AMD EPYC).", "rev-vdW-DF2 single point, with a search for lower electronic states, 7 runs (120 to 131 atoms): 55 to 143 s each on 16 vCPUs (AMD EPYC, Intel Xeon, Intel Xeon 6975P-C).", "RPBE single point, with a search for lower electronic states, 7 runs (120 to 131 atoms): 37 to 143 s each on 16 vCPUs (AMD EPYC, Intel Xeon).", "HSE06-D3(BJ) single point, with a search for lower electronic states, 2 runs (120 atoms): 437 to 1,115 s each on 16 vCPUs (AMD EPYC, Intel Xeon).", "ωB97M-V single point, with a search for lower electronic states, 2 runs (120 atoms): 2,180 to 3,091 s each on 16 vCPUs (Intel Xeon).", "HSE06-D3(BJ) single point, with a search for lower electronic states, 4 runs (120 to 131 atoms): 19 to 26 s each on one H100.", "ωB97M-V single point, with a search for lower electronic states, 3 runs (120 to 131 atoms): 50 to 65 s each on one H100.", "r²SCAN+rVV10 force constants by finite differences in the DFT code, 10 runs (120 to 131 atoms): 833 to 3,208 s each on 16 vCPUs (AMD EPYC, AMD EPYC 9755, Intel Xeon, Intel Xeon 6975P-C).", "r²SCAN+rVV10 force constants by finite differences in the DFT code, 4 runs (11 atoms): 157 to 246 s each on 8 vCPUs (AMD EPYC).", "rev-vdW-DF2 single points on 4 structures in the DFT code, with a search for lower electronic states (131 atoms): 501 s on 16 vCPUs (AMD EPYC 9755).", "RPBE single points on 4 structures in the DFT code, with a search for lower electronic states (131 atoms): 313 s on 16 vCPUs (AMD EPYC 9755).", "HSE06-D3(BJ) single points on 4 structures in the DFT code, with a search for lower electronic states (131 atoms): 79 s on one H100.", "ωB97M-V single points on 4 structures in the DFT code, with a search for lower electronic states (131 atoms): 222 s on one H100.", "search for bound states with the learned potential PET-MAD and D3(BJ), 2 runs (131 atoms): 392 to 400 s each on 16 vCPUs (AMD EPYC).", "r²SCAN+rVV10 search for a saddle and its ends in the DFT code, with the learned potential PET-MAD choosing the steps (131 atoms): 763 s on 16 vCPUs (AMD EPYC).", "rev-vdW-DF2 single points on 2 structures in the DFT code, with a search for lower electronic states (131 atoms): 290 s on 16 vCPUs (AMD EPYC 9755).", "RPBE single points on 2 structures in the DFT code, with a search for lower electronic states (131 atoms): 174 s on 16 vCPUs (Intel Xeon 6975P-C).", "HSE06-D3(BJ) single points on 2 structures in the DFT code, with a search for lower electronic states (131 atoms): 46 s on one H100.", "ωB97M-V single points on 2 structures in the DFT code, with a search for lower electronic states (131 atoms): 117 s on one H100.", "ωB97M-V single point, with a search for lower electronic states, 2 runs (120 atoms): 54 to 58 s each on one H200.", "search for low forms with the learned potential PET-MAD and D3(BJ) (120 atoms): 970 s on 16 vCPUs (AMD EPYC).", "HSE06-D3(BJ) single point, with a search for lower electronic states (120 atoms): 16 s on one H200.", "r²SCAN+rVV10 relaxation of a molecule in the DFT code, with the learned potential OrbMol-v2 choosing the steps, 2 runs (11 atoms): 19 to 21 s each on 16 vCPUs (AMD EPYC).", "a run of the DFT code that needed more memory, 2 runs (11 atoms): 24 to 42 s each on 8 vCPUs (AMD EPYC).", "ωB97M-V single point of a molecule in the DFT code, with a search for lower electronic states (11 atoms): 19 s on one H100.", "ωB97M-V single point of a molecule in the DFT code, with a search for lower electronic states (11 atoms): 17 s on one H200."]}